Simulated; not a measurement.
{"formula": "Zr2NiSb2", "space_group": "P6_3/mmc", "property": "Bader charges", "method": {"name": "r²SCAN, with Bader's analysis of the density", "program": "our DFT code", "known_error": "In our tests on over 100 crystals, our DFT code's and VASP's mean charges of an element differed by 0.01 e in the median, and by about 0.3 e at most, in perchlorates, where our DFT code's match a calculation with all the electrons."}, "notes": ["Sites are numbered by element in the order of the structure's list, and are given only where an element's atoms differ by 0.05 e or more.", "A Bader charge is not an oxidation state: in a salt it's usually smaller, and in an alloy it also counts how the atoms share the space.", "Our own script averages the atoms' charges, and gives any maximum of the density on a bond between two like atoms of a non-metal or metalloid to those atoms.", "Electrons between the atoms, as in an electride, count as an atom's unless the density has a maximum there.", "The values leave out spin–orbit coupling."], "structure": {"cell": {"a": 4.233, "c": 13.369}, "sites": [["Zr", "4f", "1/3", "2/3", 0.617], ["Ni", "2b", 0, 0, 0.25], ["Sb", "2a", 0, 0, 0], ["Sb", "2c", "1/3", "2/3", 0.25]], "relaxed_in": "r²SCAN", "starting_structure": "a calculated one from the Alexandria database"}, "values": {"mean_charges_e": {"Zr": 1.48, "Ni": -0.62, "Sb": -1.17}, "charges_of_unlike_sites_e": {"Sb1": -1.44, "Sb2": -0.89}, "mean_basin_volumes_Å3": {"Zr": 15.7, "Ni": 14.9, "Sb": 28.7}}, "ground_state": {"method": "r²SCAN", "program": "our DFT code", "energy_above_hull_meV_per_atom": 78, "magnetic_order": "none"}, "run_times": {"this_property": ["Our DFT code, r²SCAN single point with Bader charges (10 atoms, 576 k-points): 30 s on 4 vCPUs (AMD EPYC)."]}}